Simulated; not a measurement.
{"material": "amorphous SiO₂/largely crystalline HfO₂ with an oxide layer of 75% Sr and 25% Nb", "family": "dipole layers between amorphous silica and largely crystalline hafnia", "design": {"dopant": "Nb", "codopant": "Sr", "share": 75}, "added_cations_1e14_per_cm2": {"Nb": 1.81, "Sr": 5.44}, "method": "Learned potentials made this structure. NEP89 quenched the two films, and PET-MAD relaxed them, and then, with every mass set to 25 u, melted the middle of the stack at 5000 K, held it at 3200 K for 4.5 ps, cooled it to 1400 K in 9 ps and then to 100 K, and relaxed it. r²SCAN at 500 eV (PAW, Γ point, dipole correction) then relaxed it for up to 12 steps, towards 0.12 eV/Å. Atoms tagged 0 stayed where the potentials put them, and those tagged 2 moved as one body. The undoped stacks' and crystalline oxides' values were calculated beforehand in the DFT code, with the same PAW files. A threshold shift is the vacuum step of a blank, which is the same stack with a layer of HfO₂, less this stack's.", "check_against_measurements": "This method missed its check: for six elements, differences between mean shifts were 0.32 V off, where 0.25 was allowed and predicting no change gives 0.44. That supports a large change's direction, and not its size. The other quantities are unchecked. No measured shift was compared for Nb. Measured with Sr alone, in other stacks: the most negative of five caps of unknown dose (Kirsch et al., Applied Physics Letters, 2008), whose shifts were 0.25 to 0.6 V in size (Sivasubramani et al., VLSI Symposium 2007).", "limits": "There is no silicon channel, gate metal or fixed charge, and the layer was put at the interface by hand. The potentials have no explicit long-range electrostatics. PET-MAD's energies favour large dipoles more than r²SCAN's do, so it probably exaggerates differences between layers. The slab's free faces can set its gap. The melt's height is fixed by an assumed volume for each oxide, which the added thickness mostly repeats.", "note": "This is one small glass. Its step scatters from glass to glass by 0.6 to 1.2 V, depending on the layer, so only the mean of many is a prediction. A state's shares are as the DFT code divides it among the atoms, and another division would give other shares.", "zero_of_the_shifts": "The blank only adds HfO₂ to HfO₂, which should shift nothing, yet its vacuum step lies 0.26 ± 0.05 V from that of the stack with no layer, for an unknown cause. So the zero of these shifts is unsure by about that much, and those from the blank were mostly more negative than the measured ones.", "threshold_shift_of_all_cells_V": {"mean": -0.974, "standard_error": 0.083, "cells": 128, "mean_from_the_stack_with_no_layer": -0.709}, "r2SCAN": {"vacuum_step_hafnia_less_silica_eV": -0.186, "slab_gap_eV": 3.711, "highest_filled_state_shares": {"O": 0.95, "Si": 0.0, "Hf": 0.04, "Sr": 0.01, "Nb": 0.0}, "lowest_empty_state_shares": {"O": 0.44, "Si": 0.01, "Hf": 0.04, "Sr": 0.11, "Nb": 0.4}, "threshold_shift_V": -1.363, "largest_force_left_eV_per_angstrom": 0.086, "dopants": {"Nb": {"effective_coordination_number": 3.85, "oxygen_bond_angstrom": 1.85, "share_of_its_oxygens_on_Si": 0.12, "share_of_its_oxygens_on_Hf": 0.5}, "Sr": {"effective_coordination_number": 5.31, "oxygen_bond_angstrom": 2.528, "share_of_its_oxygens_on_Si": 0.23, "share_of_its_oxygens_on_Hf": 0.64}}, "Si_O_Si_bridges": 46, "oxygens_on_one_Si": 4, "O_O_bonds": 0}, "structure_from_the_learned_potentials": {"cell_angstrom": [10.5, 10.5, 29.0], "elements": "O O Si O O O O O O O Si O O O Si Si O O Si Si O O Si Si O O Si O Si Si O Si Si Si Si Si O Si Si O Si O Si O O O O O Si O O O O O O Si O O O O O O O Si O O Si O O O O O Hf O O Hf O O O O O Hf Hf Hf O Hf O O O O Hf O O O Hf O O Hf Hf O O O O O O O Hf O O O Hf Hf Hf O O O O O O O O Hf O O O Hf Hf Hf O Hf O Hf O O Hf O O O O Hf Hf Hf O O Sr O Nb O Sr Sr O Sr O O Sr Sr O O O O Nb O O", "tags": "0101110100101101000010010111110001110000000001010000111101111101111110002112122122111122222122111122112112122111211221212211211212222112112212211111111111111111111", "positions_angstrom": [[8.918, 8.432, 8.299], [3.723, 10.036, 12.297], [9.775, 1.052, 7.065], [7.933, 10.206, 9.99], [9.942, 8.743, 10.755], [5.79, 0.596, 11.118], [4.837, 8.443, 7.897], [9.482, 4.946, 13.938], [6.283, 1.078, 8.513], [0.777, 1.049, 6.478], [6.962, 7.544, 12.063], [5.702, 6.305, 5.468], [1.353, 0.073, 10.73], [4.772, 6.573, 9.858], [7.134, 6.383, 6.34], [2.629, 9.64, 11.115], [3.78, 4.45, 5.213], [2.109, 9.531, 5.353], [1.842, 8.138, 6.194], [5.511, 2.351, 7.867], [8.104, 6.846, 13.03], [2.535, 3.349, 7.167], [4.111, 5.93, 5.864], [7.873, 3.916, 10.295], [6.579, 3.515, 7.644], [0.041, 8.971, 13.419], [0.587, 1.228, 9.864], [4.031, 4.749, 11.732], [0.325, 8.232, 12.052], [8.623, 8.758, 9.856], [4.159, 5.885, 7.488], [8.142, 3.76, 7.366], [2.794, 3.078, 8.736], [1.038, 2.604, 12.335], [2.653, 4.029, 11.365], [9.287, 5.746, 12.528], [8.94, 2.442, 6.766], [2.239, 0.499, 6.051], [9.228, 8.556, 6.708], [8.087, 7.658, 5.939], [5.133, 6.892, 8.331], [8.111, 5.044, 6.341], [3.501, 2.99, 5.902], [4.367, 2.756, 8.936], [4.866, 2.257, 6.393], [0.044, 2.174, 11.086], [2.849, 6.98, 5.545], [6.379, 4.567, 10.382], [3.508, 9.333, 8.226], [3.264, 0.193, 7.332], [6.653, 6.576, 7.883], [2.259, 8.384, 7.763], [7.567, 7.698, 10.563], [1.274, 4.274, 12.234], [2.647, 2.421, 11.813], [5.373, 10.279, 12.444], [0.204, 7.961, 6.251], [2.431, 4.268, 9.772], [7.641, 2.319, 10.492], [5.794, 6.453, 12.181], [6.328, 8.926, 12.608], [1.765, 6.273, 16.288], [8.663, 4.085, 8.877], [6.922, 0.938, 10.02], [3.555, 9.58, 9.797], [8.732, 4.68, 11.445], [5.24, 5.527, 10.998], [1.808, 1.872, 9.06], [0.786, 2.048, 13.786], [9.102, 10.183, 6.456], [2.8, 1.732, 5.12], [9.939, 0.973, 8.685], [10.266, 8.058, 23.453], [3.227, 2.591, 18.098], [8.473, 10.436, 20.065], [6.765, 2.81, 23.456], [1.507, 5.196, 20.186], [1.518, 4.103, 23.828], [3.265, 1.335, 22.066], [5.04, 5.214, 20.249], [10.264, 9.31, 21.87], [3.266, 2.809, 23.454], [4.99, 1.24, 18.315], [10.291, 9.036, 19.733], [10.393, 10.326, 18.218], [8.551, 1.109, 18.298], [8.516, 1.664, 23.88], [3.265, 6.586, 22.068], [6.767, 6.585, 22.067], [8.514, 9.353, 23.828], [8.516, 5.473, 22.355], [8.524, 7.917, 19.939], [10.266, 6.587, 22.064], [1.514, 1.662, 23.878], [1.557, 1.221, 18.352], [3.346, 5.263, 18.287], [5.004, 10.462, 20.228], [10.225, 3.714, 19.725], [3.266, 8.059, 23.455], [5.015, 1.663, 23.879], [1.54, 10.437, 20.209], [1.544, 7.896, 19.917], [10.265, 1.336, 22.067], [1.493, 2.676, 19.918], [4.89, 6.729, 16.236], [5.016, 6.913, 23.88], [5.064, 6.474, 18.667], [6.765, 9.308, 21.871], [10.265, 4.06, 21.873], [8.195, 6.687, 16.301], [6.73, 9.101, 19.776], [6.814, 3.722, 19.708], [6.767, 8.058, 23.455], [2.885, 8.972, 15.258], [8.521, 2.629, 19.954], [5.011, 4.104, 23.828], [8.512, 4.105, 23.83], [4.938, 7.943, 20.004], [6.766, 1.336, 22.068], [6.738, 7.656, 18.244], [8.518, 6.912, 23.88], [5.015, 0.222, 22.355], [6.588, 5.102, 18.171], [10.218, 2.372, 18.096], [3.265, 4.059, 21.87], [3.242, 3.792, 19.76], [8.522, 6.488, 18.474], [1.514, 0.223, 22.352], [6.537, 10.279, 18.154], [5.015, 5.473, 22.355], [5.015, 9.353, 23.828], [8.514, 0.224, 22.355], [6.765, 4.058, 21.872], [6.388, 4.461, 14.75], [3.24, 9.188, 19.789], [1.514, 9.354, 23.826], [8.481, 5.196, 20.114], [5.027, 2.697, 19.839], [3.266, 9.308, 21.87], [10.266, 2.809, 23.456], [1.403, 6.382, 18.535], [1.515, 5.473, 22.355], [1.514, 6.913, 23.88], [8.574, 3.74, 16.134], [4.763, 4.053, 16.533], [0.02, 6.618, 12.062], [8.01, 5.165, 15.211], [6.854, 2.353, 18.074], [0.414, 3.381, 15.845], [3.213, 0.823, 14.656], [3.214, 7.814, 18.052], [6.79, 8.901, 16.142], [8.434, 0.372, 16.353], [10.257, 7.615, 18.135], [7.02, 1.915, 15.181], [0.09, 9.854, 15.628], [5.583, 0.534, 13.826], [4.93, 1.619, 16.324], [10.293, 5.098, 18.197], [1.915, 8.282, 11.595], [3.177, 7.461, 16.191], [1.497, 1.229, 16.36], [3.293, 10.478, 18.247]]}, "structure_after_r2SCAN": {"cell_angstrom": [10.5, 10.5, 29.0], "elements": "O O Si O O O O O O O Si O O O Si Si O O Si Si O O Si Si O O Si O Si Si O Si Si Si Si Si O Si Si O Si O Si O O O O O Si O O O O O O Si O O O O O O O Si O O Si O O O O O Hf O O Hf O O O O O Hf Hf Hf O Hf O O O O Hf O O O Hf O O Hf Hf O O O O O O O Hf O O O Hf Hf Hf O O O O O O O O Hf O O O Hf Hf Hf O Hf O Hf O O Hf O O O O Hf Hf Hf O O Sr O Nb O Sr Sr O Sr O O Sr Sr O O O O Nb O O", "tags": "0101110100101101000010010111110001110000000001010000111101111101111110002112122122111122222122111122112112122111211221212211211212222112112212211111111111111111111", "positions_angstrom": [[8.918, 8.432, 8.299], [3.685, 10.106, 12.269], [9.775, 1.052, 7.065], [7.918, 10.241, 9.993], [9.96, 8.768, 10.656], [5.78, 0.653, 11.159], [4.837, 8.443, 7.897], [9.397, 5.04, 13.917], [6.283, 1.078, 8.513], [0.777, 1.049, 6.478], [6.906, 7.604, 12.036], [5.702, 6.305, 5.468], [1.32, 0.132, 10.761], [4.736, 6.576, 9.844], [7.134, 6.383, 6.34], [2.584, 9.678, 11.127], [3.78, 4.45, 5.213], [2.109, 9.531, 5.353], [1.842, 8.138, 6.194], [5.511, 2.351, 7.867], [8.028, 6.868, 12.991], [2.535, 3.349, 7.167], [4.111, 5.93, 5.864], [7.86, 3.946, 10.291], [6.579, 3.515, 7.644], [-0.191, 9.099, 13.316], [0.576, 1.261, 9.852], [4.004, 4.77, 11.734], [0.243, 8.316, 12.03], [8.602, 8.792, 9.839], [4.159, 5.885, 7.488], [8.142, 3.76, 7.366], [2.794, 3.078, 8.736], [0.915, 2.742, 12.269], [2.614, 4.088, 11.337], [9.253, 5.8, 12.504], [8.94, 2.442, 6.766], [2.239, 0.499, 6.051], [9.228, 8.556, 6.708], [8.087, 7.658, 5.939], [5.133, 6.892, 8.331], [8.111, 5.044, 6.341], [3.501, 2.99, 5.902], [4.367, 2.756, 8.936], [4.866, 2.257, 6.393], [-0.006, 2.273, 10.988], [2.849, 6.98, 5.545], [6.366, 4.604, 10.389], [3.508, 9.333, 8.226], [3.264, 0.193, 7.332], [6.653, 6.576, 7.883], [2.259, 8.384, 7.763], [7.533, 7.748, 10.546], [1.211, 4.397, 12.127], [2.556, 2.501, 11.837], [5.316, 10.327, 12.474], [0.204, 7.961, 6.251], [2.433, 4.29, 9.738], [7.609, 2.353, 10.5], [5.722, 6.532, 12.149], [6.28, 8.977, 12.601], [1.411, 6.535, 16.04], [8.663, 4.085, 8.877], [6.899, 0.965, 10.039], [3.498, 9.571, 9.798], [8.725, 4.712, 11.423], [5.213, 5.553, 10.998], [1.822, 1.867, 9.056], [0.574, 2.233, 13.702], [9.102, 10.183, 6.456], [2.8, 1.732, 5.12], [9.939, 0.973, 8.685], [9.903, 8.433, 23.206], [2.846, 2.978, 17.864], [8.091, 10.81, 19.827], [6.403, 3.185, 23.208], [1.154, 5.575, 19.938], [1.156, 4.478, 23.58], [2.903, 1.71, 21.818], [4.69, 5.596, 19.996], [9.901, 9.684, 21.622], [2.903, 3.183, 23.206], [4.641, 1.626, 18.092], [9.938, 9.385, 19.504], [10.035, 10.693, 18.017], [8.232, 1.487, 18.098], [8.153, 2.039, 23.632], [2.903, 6.96, 21.82], [6.404, 6.96, 21.82], [8.151, 9.728, 23.58], [8.153, 5.847, 22.107], [8.173, 8.289, 19.694], [9.904, 6.962, 21.816], [1.152, 2.037, 23.63], [1.219, 1.579, 18.181], [2.998, 5.643, 18.038], [4.654, 10.843, 19.981], [9.882, 4.094, 19.502], [2.903, 8.434, 23.207], [4.653, 2.037, 23.632], [1.195, 10.805, 19.969], [1.192, 8.263, 19.676], [9.902, 1.711, 21.82], [1.149, 3.053, 19.727], [4.531, 7.091, 15.99], [4.654, 7.287, 23.632], [4.72, 6.838, 18.402], [6.402, 9.683, 21.624], [9.902, 4.434, 21.626], [7.877, 7.021, 16.068], [6.362, 9.476, 19.518], [6.458, 4.096, 19.462], [6.404, 8.432, 23.207], [2.439, 9.289, 15.043], [8.176, 3.009, 19.722], [4.649, 4.478, 23.581], [8.15, 4.48, 23.582], [4.572, 8.319, 19.73], [6.403, 1.71, 21.82], [6.4, 8.014, 18.003], [8.155, 7.287, 23.632], [4.653, 0.597, 22.107], [6.212, 5.449, 17.907], [9.899, 2.734, 17.897], [2.903, 4.434, 21.622], [2.886, 4.181, 19.518], [8.175, 6.86, 18.236], [1.152, 0.598, 22.105], [6.132, 10.628, 17.878], [4.653, 5.848, 22.108], [4.652, 9.728, 23.58], [8.152, 0.599, 22.107], [6.403, 4.432, 21.624], [6.151, 4.762, 14.535], [2.89, 9.55, 19.544], [1.151, 9.728, 23.578], [8.113, 5.57, 19.863], [4.666, 3.078, 19.595], [2.903, 9.682, 21.623], [9.903, 3.184, 23.208], [1.047, 6.752, 18.287], [1.152, 5.848, 22.108], [1.152, 7.287, 23.632], [8.27, 4.076, 16.027], [4.351, 4.464, 16.222], [-0.041, 6.699, 12.034], [7.764, 5.466, 15.033], [6.515, 2.695, 17.855], [0.155, 3.721, 15.731], [2.928, 1.1, 14.571], [2.809, 8.192, 17.779], [6.481, 9.275, 15.863], [8.13, 0.733, 16.159], [9.908, 7.989, 17.881], [6.706, 2.274, 15.062], [-0.231, 10.185, 15.476], [5.494, 0.505, 13.896], [4.568, 2.063, 16.083], [9.947, 5.464, 17.962], [1.86, 8.348, 11.66], [2.788, 7.773, 15.945], [1.172, 1.523, 16.194], [2.962, 10.848, 18.012]]}, "run_times": ["melt and quench of 2 cells with the learned potential PET-MAD, 64 runs (163 atoms): 3,030 to 8,620 s each on 4 vCPUs (AMD EPYC, Intel Xeon).", "r²SCAN relaxation, 128 runs (163 atoms): 146 to 1,236 s each on 16 vCPUs (AMD EPYC, Intel Xeon).", "HSE06 single point, 4 runs (163 atoms): 432 to 804 s each on 16 vCPUs (AMD EPYC)."]}